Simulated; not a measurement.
{"formula": "KErW2O8", "space_group": "C2/c", "property": "lattice thermal conductivity", "of": {"temperature_K": 600}, "method": {"name": "the phonons' Boltzmann equation with three-phonon, four-phonon and isotope scattering, and wave-like tunnelling between branches, on forces from r²SCAN", "program": "Our DFT code, phono3py 4.13 and FourPhonon 1.3, with our own scripts for the force constants", "known_error": "In our test of r²SCAN near 300 K on 7 crystals with such strongly damped phonons, it was typically a factor of 1.4 from the measured value, and mostly too low."}, "notes": ["The crystal is taken as perfectly ordered, and any mixing of its elements on one kind of site, as in a solid solution, would usually lower the conductivity, and greatly if their masses differ widely.", "The conductivity is a mean over directions, for the perfect lattice as it is at 0 K, whether or not that survives to this temperature.", "The force constants were fitted to the forces in 70 randomly displaced supercells, with Born charges found by perturbation theory in our DFT code with r²SCAN.", "The strongest bonds set the cubic forces' share, which says little of a loosely held atom.", "The carriers' medians are weighted by the heat that each mode carries, and that of the free path needn't be the product of the other two. These medians follow whichever modes still carry the heat, so more scattering can raise them.", "Branches are counted from the lowest at each wavevector.", "The phonons' mesh has 250 wavevectors, and a listed mode's share of the heat is that of all its equivalent wavevectors together. The modes nearest Γ also stand for the longer waves that the mesh misses, so their shares, and those of the lowest frequencies, depend on the mesh. The four-phonon rates are sampled at random, so the lifetime and share of a mode that is scattered mostly that way can be far off.", "Tunnelling between branches is in the conductivity, and is left out of the shares of the heat and of the medians.", "The 4f levels of Er, which scatter phonons and hold heat in a real crystal, are left out.", "Wavevectors q are in the reciprocal axes of the conventional cell. After ≡ comes the shortest equivalent one.", "Our tests of these vibrations against measurement had no crystal with a partly filled 4f shell in the core.", "The values leave out spin–orbit coupling.", "The remaining notes are on the crystal's structure and ground state.", "Er is calculated as trivalent, with its 4f electrons held in the core, so their moment and levels are left out. Its PAW file is pslibrary's, regenerated with an added f projector that was set by agreement with VASP.", "The gap in r²SCAN is usually too narrow, but the 4f levels that are left out, above all Pr's and Tb's, can really lie inside a wide gap, and make the real one narrower still.", "The ground state's values with spin–orbit coupling are our DFT code's without it, plus the changes that VASP finds in r²SCAN, since our DFT code can't add it with our PAW files that hold 4f electrons in the core."], "caution": "Some of these results are doubtful; see the notes after them.", "structure": {"cell": {"a": 10.614, "b": 10.287, "c": 7.516, "beta": 130.8}, "sites": [["K", "4e", 0, 0.2006, 0.25], ["Er", "4e", 0, 0.7722, 0.25], ["W", "8f", 0.1974, 0.5005, 0.7361], ["O", "8f", 0.0232, 0.391, 0.9692], ["O", "8f", 0.125, 0.0825, 0.6885], ["O", "8f", 0.1918, 0.4236, 0.4443], ["O", "8f", 0.2235, 0.1579, 0.1231]], "relaxed_in": "r²SCAN", "starting_structure": "a calculated one from the Materials Project"}, "values": {"conductivity_W_per_m_K": 1.6, "conductivity_by_axis_W_per_m_K": {"a": 1.5, "b": 1.2, "c": 1.9}, "principal_conductivities_W_per_m_K": [1.2, 1.4, 2.0], "isotopically_pure_conductivity_W_per_m_K": 1.6, "conductivity_in_100_nm_grains_W_per_m_K": 1.4, "conductivity_by_axis_within_one_100_nm_grain_W_per_m_K": {"a": 1.4, "b": 1.1, "c": 1.9}, "frequency_below_which_heat_is_carried_in_100_nm_grains_cm-1": {"50%": 64, "90%": 627}, "percent_of_heat_by_the_lowest_three_branches_in_100_nm_grains": 55, "lattice_thermal_diffusivity_mm2_per_s": 0.53, "isochoric_heat_capacity_MJ_per_m3_K": 2.93, "heat_carriers": {"median_free_path_nm": 4.6, "median_speed_km_per_s": 2.3, "median_lifetime_ps": 2.3, "percent_of_heat_capacity_that_carries_half_the_heat": 1.2}, "frequency_below_which_heat_is_carried_cm-1": {"50%": 56, "90%": 441}, "percent_of_heat_by_frequency_cm-1": {"0 to 100": 67, "100 to 200": 10, "200 to 300": 6, "300 to 400": 5, "400 to 500": 2, "500 to 600": 0, "600 to 700": 3, "700 to 800": 3, "over 800": 4}, "percent_of_heat_by_branch": {"1": 14, "2": 27, "3": 19, "4": 4, "5": 2, "6": 1, "7 to 72": 34}, "modes_that_carry_the_most_heat": [{"branch": 3, "at": "q = (0, 1/5, 0)", "equivalent_wavevectors": 2, "frequency_cm-1": 33, "speed_km_per_s": 4.9, "lifetime_ps": 16, "percent_of_heat": 5.2}, {"branch": 2, "at": "q = (1/5, 1/5, 0)", "equivalent_wavevectors": 4, "frequency_cm-1": 27, "speed_km_per_s": 2.5, "lifetime_ps": 16, "percent_of_heat": 3.3}, {"branch": 3, "at": "q = (1/5, 0, 0)", "equivalent_wavevectors": 2, "frequency_cm-1": 40, "speed_km_per_s": 4.8, "lifetime_ps": 5.3, "percent_of_heat": 2.5}, {"branch": 2, "at": "q = (0, 1/5, 0)", "equivalent_wavevectors": 2, "frequency_cm-1": 19, "speed_km_per_s": 2.8, "lifetime_ps": 20, "percent_of_heat": 2.1}, {"branch": 3, "at": "q = (1/5, 0, −1/5)", "equivalent_wavevectors": 2, "frequency_cm-1": 41, "speed_km_per_s": 4.5, "lifetime_ps": 4.1, "percent_of_heat": 1.9}, {"branch": 1, "at": "q = (1/5, 0, −1/5)", "equivalent_wavevectors": 2, "frequency_cm-1": 21, "speed_km_per_s": 2.8, "lifetime_ps": 10, "percent_of_heat": 1.7}, {"branch": 3, "at": "q = (1/5, 1/5, −1/5)", "equivalent_wavevectors": 4, "frequency_cm-1": 51, "speed_km_per_s": 4.1, "lifetime_ps": 3.0, "percent_of_heat": 1.7}, {"branch": 3, "at": "q = (1/5, 1/5, 0)", "equivalent_wavevectors": 4, "frequency_cm-1": 48, "speed_km_per_s": 4.3, "lifetime_ps": 2.7, "percent_of_heat": 1.6}], "heat_capacity_weighted_anharmonic_linewidth_percent_of_frequency": 4.4, "cubic_forces_at_classical_thermal_displacements_percent_of_harmonic": 20, "four_phonon_percent_of_heat_carrying_phonons_scattering": 18, "tunnelling_percent_of_conductivity": 33}, "ground_state": {"method": "r²SCAN", "program": "our DFT code", "energy_above_hull_meV_per_atom": 0, "magnetic_order_without_4f_moments": "none"}, "notes_on_the_results": {"notes": ["The direction of the lowest principal value lies along b.", "The conductivity would be 16% higher without four-phonon scattering, and unchanged in the relaxation-time approximation.", "Our own correction for the longest sound waves, which phono3py's mesh samples poorly, gives 9% of the conductivity.", "The grains' walls are taken to scatter every phonon. The conductivity in grains includes 0.51 W/(m K) of tunnelling, which was calculated again with the walls' scattering added to the modes' widths. The values by axis within one grain include tunnelling.", "Tunnelling isn't calculated again for the mean values without four-phonon scattering and with one isotope of each element, but is held at 0.51 W/(m K).", "By the fitted force constants, the lowest optical mode at Γ is 69 cm⁻¹, with 53% of its kinetic energy on Er and 37% on W; and the lowest mode of the waves that double the cell, at the zone-boundary point q = (1, 0, 0) ≡ (0, 1, 0), is 28 cm⁻¹, with 51% of its kinetic energy on W, 31% on Er and 18% on O. Under 40 cm⁻¹ the fit can be off by tens of cm⁻¹, and can hide a weak instability. A mode can be low because its atoms are heavy, so these shares needn't show which atom is held most loosely.", "At 600 K its phonons are strongly damped. Heat then also shifts their frequencies, which is left out, and can change the value by a third or more.", "A separate calculation of its harmonic spectrum, by frozen waves, found no imaginary mode at its own wavevectors."]}, "run_times": {"this_property": ["Drawing of randomly displaced supercells: 2 s on 4 vCPUs (Intel Xeon).", "Our DFT code, r²SCAN single point, 68 runs: from 8 s (72 atoms, 4 k-points) to 27 s (120 atoms, 6 k-points) on 16 vCPUs, summing to 17 min.", "Our DFT code, r²SCAN single point, 6 runs (96 atoms, 2 k-points): 25 to 28 s each on 4 vCPUs (AMD EPYC), summing to 2.6 min.", "Our DFT code, r²SCAN DFPT permittivity and Born charges with their ground state (24 atoms, 3×3×3 k-mesh, 4×4×4 k-mesh for the field's response in a reduced basis): 3.4 min on 16 vCPUs (AMD EPYC).", "phono3py and FourPhonon, phonon Boltzmann transport with three-phonon scattering and randomly sampled four-phonon processes, after a fit of force constants to given forces (24 atoms, 250 three-phonon q-points): 8.6 min on 16 vCPUs (AMD EPYC).", "Together these used 7.9 vCPU-hours."]}}